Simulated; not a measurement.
{"formula": "Sr2PtAg", "space_group": "P2_1/m", "property": "electric field gradients and quadrupole couplings", "method": {"name": "r²SCAN", "program": "dft", "known_error": "These runs use's own PAW data, which differ from the ground state's."}, "notes": ["The gradients are for atoms at rest. Vzz is the tensor's principal value of largest size. A coupling is the size of eQVzz/h, for the isotope's tabulated quadrupole moment Q (Stone, IAEA, INDC(NDS)-0833, 2021). A site's number counts its element's sites in the structure's order.", "Spin–orbit coupling is left out, which can move the gradients at and beside Pt. In our tests it moved some heavy elements' by next to nothing, and Bi's in Bi₂Se₃ by over half.", "We haven't compared a gradient at Pt with measurement, so the known error doesn't cover it."], "caution": "Some of these results are doubtful; see the notes after them.", "values": {"sites": {"Sr1": {"Vzz_1e21_V_per_m2": -0.67, "asymmetry": 0.78, "isotope": "87Sr", "quadrupole_coupling_size_MHz": 4.93, "highest_NQR_line_MHz": 0.779}, "Sr2": {"Vzz_1e21_V_per_m2": -1.98, "asymmetry": 0.66, "isotope": "87Sr", "quadrupole_coupling_size_MHz": 14.6, "highest_NQR_line_MHz": 2.34}, "Pt": {"Vzz_1e21_V_per_m2": 11.4, "asymmetry": 0.13, "Vzz_axis": "along c"}, "Ag": {"Vzz_1e21_V_per_m2": 7.69, "asymmetry": 0.73}}}, "structure": {"cell": {"a": 6.189, "b": 4.585, "c": 8.604, "beta": 110.8}, "sites": [["Sr", "2e", 0.2132, 0.25, 0.4382], ["Sr", "2e", 0.2314, 0.25, 0.9221], ["Pt", "2e", 0.6394, 0.25, 0.2856], ["Ag", "2e", 0.6505, 0.25, 0.7838]], "relaxed_in": "r²SCAN", "starting_structure": "a calculated one from the Open Quantum Materials Database"}, "ground_state": {"method": "r²SCAN", "program": "dft", "energy_above_hull_meV_per_atom": 0, "magnetic_order": "none"}, "notes_on_the_results": {"notes": ["By Löwdin's projections in the DFT code, Pt's d orbitals hold 9.26 electrons, and dxy + dx²−y² − (dxz + dyz)/2 − dz² is −0.01, with z along the axis of Vzz. These counts move charge from anions to cations, so they compare only between sites with like neighbours, and to about 0.03 electron. A positive imbalance makes Vzz more positive, but uneven p orbitals, which aren't counted, often outweigh it.", "The gradient at Pt is what is left of large parts that cancel.", "At Sr1, Sr2 and Ag, a coarser mesh of k-points may change the gradient by up to a quarter, or by 0.04 × 10²¹ V/m² where it is small."]}, "run_times": {"this_property": ["r²SCAN single point with electric field gradients (8 atoms, 1,728 k-points): 90 s on 16 vCPUs (Intel Xeon).", "r²SCAN single point with electric field gradients on a coarser k-mesh as a check (8 atoms, 880 k-points): 88 s on 4 vCPUs (Intel Xeon).", "r²SCAN single point (8 atoms, 378 k-points): 18 s on 16 vCPUs (AMD EPYC).", "Together these used 35 vCPU-minutes."]}}